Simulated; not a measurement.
{"title": "CF₂ inserting into the Si–O back bond of (*O)SiF₃, on amorphous SiO₂ with 4.1 OH per nm² (after 2 HF), at site 1", "sort": "insertion into a back bond", "process": "chemical etching, by neutral molecules or atoms in a vacuum, with no ions, light or solvent", "equation": "(*O)SiF₃ + CF₂(g) → SiF₃–CF₂–*O", "notation": "A star marks an atom that is bound to the rest of the solid, a dot a dangling bond, and (g) one molecule or atom in the gas.", "surface": "amorphous SiO₂ with 4.1 OH per nm². On the reacting Si atom, F took the place of OH. The surface had already been through (*O)₃SiF + HF(g) → (*O)₂SiF₂ + *OH. Then came (*O)₂SiF₂ + HF(g) → (*O)SiF₃ + *OH. Each earlier step gave the lowest such product that a search found, whatever its barrier. The values are those of this slab's site 1 alone, and a glass's other sites can differ widely, even with the same formula.", "molecules": ["CF₂, difluorocarbene"], "series": [{"series": "An insertion into one of a surface atom's bonds (the etchant: CF₂; the atom's end groups: F₃; the atom's bonds to the solid: 1; the earlier steps: 2 × HF; the kind of bond: one to the solid)", "what_changes": "the surface and its site", "here": "amorphous SiO₂ with 4.1 OH per nm²; site 1; (*O)SiF₃; bond to *O (a back bond)"}, {"series": "An insertion into one of a surface atom's bonds (the etchant: CF₂; the surface: amorphous SiO₂ with 4.1 OH per nm²; the site: 1; the atom's end groups at first: F; the kind of bond: one to the solid; the earlier steps' gas: HF)", "what_changes": "the number of earlier steps on that atom", "here": "2, (*O)SiF₃, bond to *O (a back bond)"}], "method": {"slab": "The slab was cut from a glass that the learned potential PET-MAD-S 1.6 quenched from the melt, and that r²SCAN+rVV10 relaxed to zero stress. Its lower part is held, and the cut bonds there are capped with H or OH. That potential chose which silanols to condense, and annealed the top, and r²SCAN+rVV10 then chose among several forms. For this record DFT relaxed all but the 34 held atoms of the slab's 104 (Si₂₉H₁₃O₅₉F₃), in a periodic cell of 12.05 by 12.04 Å at 91° (1.45 nm²) that is 27.5 Å high.", "dft": "Plane-wave PAW DFT, with a cutoff of 570 eV (around which the plane waves fade out), the Γ point alone, Gaussian smearing of 0.01 eV and a dipole correction. Each gas is one molecule in a box, at the same cutoff. Structures were converged on r²SCAN+rVV10's own forces, to 0.03 eV/Å unless a doubt says otherwise, by our optimiser, in which a learned potential only chooses the next point. Each energy is then a single point with a search for lower electronic states, magnetic ones included. The values in HSE06-D3(BJ), rev-vdW-DF2, RPBE and ωB97M-V are such single points on r²SCAN+rVV10's structures, and not those methods' own minima or saddles. RPBE has no dispersion term, so can put a state that dispersion binds, as it does a large adsorbed molecule, far too high.", "search": "Paths were searched with the potential PET-MAD (PET-MAD-S 1.6, learned from r²SCAN without spin), with D3(BJ) added. From 1 choice of reacting atoms it relaxed 179 poses with the bonds half made, tried to climb from 26 of them to saddles, and drove the bonds from 16 other starts, and found 14 paths, repeats included. 3 of the lowest paths were then tried in DFT. The record gives one that runs downhill from the gas if there is one, and otherwise the lowest, preferring those without side reactions. Each saddle has a negative curvature in DFT, and was followed down on both sides. A lower path, or another reaction altogether, may exist. Any barrier between the gas and the path's start wasn't searched for in DFT. Beside those counts, a second search from 37 new starts, with another learned potential, offered DFT one further path. The lowest product was also sought by a second search, from new starts.", "clusters": "A value “on a cluster” is the slab's in ωB97M-V, plus the named method's less ωB97M-V's on CH3F5OSi2, which is cut from each structure around the reacting atoms, with H on its 3 cut bonds. A gas is its own cluster. Those runs are the DFT code's, all-electron and scalar-relativistic, with the functionals in x2c-TZVPPall with added diffuse functions, and with no counterpoise correction. CCSD(T) is on restricted Hartree–Fock orbitals, with a frozen core and frozen natural orbitals, in x2c-TZVPPall, and MP2 adds the step to x2c-QZVPPall with diffuse functions, without extrapolating. Whatever the cluster leaves out, such as most of a molecule's binding by dispersion, stays the hybrid's. As a test of the cut, the change from r²SCAN+rVV10 to ωB97M-V in the barrier differs by 0.05 eV between cluster and slab, or 7% of that value. The lowest product has a cluster of its own, around its reacting atoms and any other changed bonds, which is cut from the surface before the step too. No test of that cut is given.", "zero_point_terms": "They are harmonic, from the vibrations of 9 atoms at and around the reacting bonds, with all the others held.", "warnings": "The optimiser's points go through the program's interface for dynamics, which can warn of a trajectory's energy whenever the search jumps to an unrelated structure. A real change of electronic state at a given structure shows against its single point, and is then listed as a doubt."}, "known_errors": ["Where 17 saddles from the same search were set against experiments, mostly for small molecules on silicon and metals, r²SCAN+rVV10's energy from the gas was off by 0.38 eV on average (70% of their mean size), and too low in 16. Against seven measured activation energies of eliminations from silanes, halodisilanes and germanes in the gas, r²SCAN+rVV10 with zero-point terms was off by 0.18 eV on average (8%), and missed our mark on the changes between like reactions (0.28 eV off, or about 100% of their mean size). On those molecules ωB97M-V (7%) and CCSD(T) (5%) met our marks.", "In a random 44 steps with a whole barrier, a harder search from another seed moved that by a mean 0.04 eV (3%), and lowered no highest saddle by over 0.05 eV, but in two it found only a barrier 0.3 or 0.5 eV (5 or 48%) higher. Of eight with a partial or stray path, it lowered one by 1.05 eV (75% of those barriers' mean). Of 11 with no barrier, it gave a saddle in one. ", "Energies are electronic ones, extrapolated to no smearing, with no zero-point, thermal or entropy terms and no spin–orbit coupling. They hold for this slab and coverage, and the slab's size wasn't varied for this case.", "A surface that earlier steps prepared may not be in its lowest form. "], "doubts": ["This is one patch of 1.5 nm² of one glass, whose sites differ from each other and from other patches'. It has strained small rings, and hollows about 5 Å deep."], "reacting_bonds": {"mechanism_searched": "The bond parts, and CF₂ bridges its two atoms.", "site_and_mechanism": "directly", "bonds_to_form": ["Si74–C105", "O78–C105"], "bonds_to_break": ["Si74–O78"]}, "outcome": "One saddle was found on the path.", "values": [{"quantity": "barrier", "definition": "The energy of the saddle less that of the adsorbed complex. The path itself starts 0.16 eV above the latter, and no barrier between those two was calculated.", "eV": {"r²SCAN+rVV10": 0.65, "CCSD(T) on a cluster": 0.98, "HSE06-D3(BJ)": 0.69, "rev-vdW-DF2": 0.63, "RPBE": 0.76, "ωB97M-V": 0.88}, "agreement": "The slab's 4 methods with dispersion span 0.25 eV, or 38% of r²SCAN+rVV10's value.", "zero_point_term_to_add_eV": {"r²SCAN+rVV10": 0.03}}, {"quantity": "saddle's energy from the gas", "definition": "The energy of the saddle less that of the reactants apart. It's negative where the saddle lies below the gas's level.", "eV": {"r²SCAN+rVV10": 0.21, "CCSD(T) on a cluster": 0.6, "HSE06-D3(BJ)": 0.3, "rev-vdW-DF2": 0.26, "RPBE": 0.71, "ωB97M-V": 0.49}, "agreement": "The slab's 4 methods with dispersion agree on the sign, and span 0.28 eV, or 133% of r²SCAN+rVV10's value. RPBE, without dispersion, has the same sign as r²SCAN+rVV10.", "zero_point_term_to_add_eV": {"r²SCAN+rVV10": 0.06}}, {"quantity": "reverse barrier", "definition": "The energy of the saddle less that of the path's end.", "eV": {"r²SCAN+rVV10": 1.11, "CCSD(T) on a cluster": 1.16, "HSE06-D3(BJ)": 1.17, "rev-vdW-DF2": 1.12, "RPBE": 1.21, "ωB97M-V": 1.15}, "agreement": "The slab's 4 methods with dispersion span 0.06 eV, or 5% of r²SCAN+rVV10's value.", "zero_point_term_to_add_eV": {"r²SCAN+rVV10": -0.04}}, {"quantity": "adsorption energy", "definition": "The energy of the adsorbed complex less that of the reactants apart. It's negative where the gas binds, before it reacts. Only places near the reacting sites were searched.", "eV": {"r²SCAN+rVV10": -0.43, "CCSD(T) on a cluster": -0.37, "HSE06-D3(BJ)": -0.38, "rev-vdW-DF2": -0.37, "RPBE": -0.05, "ωB97M-V": -0.39}, "agreement": "The slab's 4 methods with dispersion agree on the sign, and span 0.06 eV, or 14% of r²SCAN+rVV10's value. RPBE, without dispersion, has the same sign as r²SCAN+rVV10.", "zero_point_term_to_add_eV": {"r²SCAN+rVV10": 0.04}}, {"quantity": "reaction energy", "definition": "The energy of the path's end less that of the reactants apart. It's negative where the step releases energy. The product is the minimum in which this path ends, and may not be the lowest.", "eV": {"r²SCAN+rVV10": -0.89, "CCSD(T) on a cluster": -0.56, "HSE06-D3(BJ)": -0.87, "rev-vdW-DF2": -0.86, "RPBE": -0.5, "ωB97M-V": -0.66}, "agreement": "The slab's 4 methods with dispersion agree on the sign, and span 0.23 eV, or 26% of r²SCAN+rVV10's value. RPBE, without dispersion, has the same sign as r²SCAN+rVV10.", "zero_point_term_to_add_eV": {"r²SCAN+rVV10": 0.1}}, {"quantity": "reaction energy to the lowest product found", "definition": "The same equation's energy, to the lowest product of a separate search over sites and conformers, which a learned potential proposed and DFT relaxed. No path to that product was calculated. This case's series take this value. Its route or site: directly. In it Si74 is bonded to F100, F101, F103 and C105; O78 is bonded to C105 and Si71; C105 is bonded to O78, F106, F107 and Si74.", "eV": {"r²SCAN+rVV10": -1.0, "CCSD(T) on a cluster": -0.66, "HSE06-D3(BJ)": -0.93, "rev-vdW-DF2": -0.94, "RPBE": -0.48, "ωB97M-V": -0.76}, "agreement": "The slab's 4 methods with dispersion agree on the sign, and span 0.24 eV, or 24% of r²SCAN+rVV10's value. RPBE, without dispersion, has the same sign as r²SCAN+rVV10."}], "rate_constants": {"about": "log₁₀ of rates in s⁻¹ over one saddle at one site, by harmonic transition-state theory. Each takes its method's energies, and r²SCAN+rVV10's quantum vibrations of the atoms that the zero-point terms cover, with those under 50 cm⁻¹ raised to that. The spread is that of the methods with dispersion. It isn't the whole error, since tunnelling, other paths, anharmonic motion and the other atoms' entropy are left out. None is given where a barrier is too low for the theory, or from a molecule that the method binds by under 3kT. They haven't been checked against measurements, and aren't rates of growth or etching.", "tables": [{"of": "From the gas over the saddle. It's for a free site and an ideal gas at 1 Torr, and holds while adsorbed molecules mostly desorb again. None is given where they would mostly fill the site.", "rates": [{"celsius": 25, "log10_per_second": {"r²SCAN+rVV10": -4.2, "CCSD(T) on a cluster": -10.8, "HSE06-D3(BJ)": -5.7, "rev-vdW-DF2": -5.1, "RPBE": -12.5, "ωB97M-V": -8.9}, "spread_in_decades": 6.6}, {"celsius": 250, "log10_per_second": {"r²SCAN+rVV10": -2.1, "CCSD(T) on a cluster": -5.9, "HSE06-D3(BJ)": -3.0, "rev-vdW-DF2": -2.6, "RPBE": -6.9, "ωB97M-V": -4.8}, "spread_in_decades": 3.8}, {"celsius": 600, "log10_per_second": {"r²SCAN+rVV10": -0.9, "CCSD(T) on a cluster": -3.1, "HSE06-D3(BJ)": -1.4, "rev-vdW-DF2": -1.2, "RPBE": -3.7, "ωB97M-V": -2.5}, "spread_in_decades": 2.2}]}, {"of": "From the adsorbed complex over the saddle. The molecule can desorb instead, so this doesn't rank gases by how readily they react.", "rates": [{"celsius": 25, "log10_per_second": {"r²SCAN+rVV10": -0.3, "CCSD(T) on a cluster": -6.0, "HSE06-D3(BJ)": -1.0, "rev-vdW-DF2": -0.1, "RPBE": null, "ωB97M-V": -4.3}, "spread_in_decades": 5.9}, {"celsius": 250, "log10_per_second": {"r²SCAN+rVV10": 4.4, "CCSD(T) on a cluster": 1.1, "HSE06-D3(BJ)": 4.0, "rev-vdW-DF2": 4.5, "RPBE": null, "ωB97M-V": 2.1}, "spread_in_decades": 3.4}, {"celsius": 600, "log10_per_second": {"r²SCAN+rVV10": 6.8, "CCSD(T) on a cluster": 4.9, "HSE06-D3(BJ)": 6.6, "rev-vdW-DF2": 6.9, "RPBE": null, "ωB97M-V": 5.5}, "spread_in_decades": 2.0}]}, {"of": "Backwards from the path's end over the saddle.", "rates": [{"celsius": 25, "log10_per_second": {"r²SCAN+rVV10": -5.5, "CCSD(T) on a cluster": -6.4, "HSE06-D3(BJ)": -6.5, "rev-vdW-DF2": -5.8, "RPBE": -7.2, "ωB97M-V": -6.2}, "spread_in_decades": 1.0}, {"celsius": 250, "log10_per_second": {"r²SCAN+rVV10": 2.4, "CCSD(T) on a cluster": 1.9, "HSE06-D3(BJ)": 1.8, "rev-vdW-DF2": 2.2, "RPBE": 1.4, "ωB97M-V": 2.0}, "spread_in_decades": 0.6}, {"celsius": 600, "log10_per_second": {"r²SCAN+rVV10": 6.6, "CCSD(T) on a cluster": 6.3, "HSE06-D3(BJ)": 6.2, "rev-vdW-DF2": 6.5, "RPBE": 6.0, "ωB97M-V": 6.4}, "spread_in_decades": 0.4}]}]}, "states": {"about": "All of these are r²SCAN+rVV10's, unless a key names another method. An atom's number is its place in the cell, and a bonded neighbour is any atom within about 1.3 times the sum of the covalent radii, which at a saddle can be a mere contact. Energies count from the surface before the step, with any arriving gas far away. An imaginary wavenumber is from DFT's curvature along a direction that the optimiser's model gave, so its size is a lower limit. Stiff vibrations are the harmonic ones above 1300 cm⁻¹, of the atoms around the reacting bonds alone. A slab's gap and edges are those of the whole thin slab at its k-points, surface states and underside included, so they aren't the material's own. Where a molecule has no bound empty level, its LUMO is a state of its box. The dipole is the whole cell's, and is positive where its positive end is on top.", "in_order": [{"state": "the surface before the step", "is": "a minimum", "lengths_Å": {"Si74–O78": 1.6}, "bonded_neighbours_Å": {"Si74": "F100 1.56, F103 1.57, F101 1.57, O78 1.60", "O78": "Si74 1.60, Si71 1.63"}, "bader_charges_e": {"Si74": 3.39, "O78": -1.68}, "gap_eV": {"r²SCAN+rVV10": 6.44, "HSE06-D3(BJ)": 7.54}, "band_edges_from_the_vacuum_eV": {"r²SCAN+rVV10": {"highest_filled": -8.2, "lowest_empty": -1.76}, "HSE06-D3(BJ)": {"highest_filled": -9.14, "lowest_empty": -1.6}}, "dipole_e_Å": -0.34, "angles_deg": {"Si74–O78–Si71": 142}}, {"state": "the arriving gas", "is": "a molecule of CF₂", "bonded_neighbours_Å": {"C105": "F107 1.30, F106 1.30"}, "bader_charges_e": {"C105": 1.37}, "homo_lumo_gap_eV": {"r²SCAN+rVV10": 4.26, "HSE06-D3(BJ)": 5.7}}, {"state": "the adsorbed complex", "is": "a minimum off the path, the lowest that was found with the gas whole, which may lie at another site", "energy_eV": -0.43, "lengths_Å": {"C105–H93": 2.15, "C105–O80": 3.01}, "bonded_neighbours_Å": {"O80": "Si75 1.63, Si79 1.65", "H93": "O92 0.97", "C105": "F107 1.29, F106 1.30"}, "bader_charges_e": {"O80": -1.68, "H93": 0.62, "C105": 1.38, "sum over the atoms from the gas": 0.03}, "gap_eV": {"r²SCAN+rVV10": 4.29, "HSE06-D3(BJ)": 5.78}, "dipole_e_Å": -0.27}, {"state": "the path's start", "is": "a minimum", "energy_eV": -0.28, "lengths_Å": {"Si74–C105": 2.03, "O78–C105": 2.52, "Si74–O78": 1.67}}, {"state": "the saddle", "is": "a saddle", "energy_eV": 0.21, "lengths_Å": {"Si74–C105": 1.91, "O78–C105": 1.62, "Si74–O78": 1.81}, "angles_deg": {"O78–Si74–C105": 52, "Si74–O78–C105": 67}, "imaginary_wavenumber_per_cm": 155, "bonded_neighbours_Å": {"Si74": "F100 1.58, F101 1.58, F103 1.61, O78 1.81, C105 1.91", "O78": "C105 1.62, Si71 1.68, Si74 1.81", "C105": "F106 1.31, F107 1.33, O78 1.62, Si74 1.91"}, "bader_charges_e": {"Si74": 3.35, "O78": -1.41, "C105": 1.13, "sum over the atoms from the gas": -0.23}, "gap_eV": {"r²SCAN+rVV10": 6.32, "HSE06-D3(BJ)": 7.39}, "dipole_e_Å": -0.53}, {"state": "the path's end", "is": "a minimum", "energy_eV": -0.89, "lengths_Å": {"Si74–C105": 1.91, "O78–C105": 1.34, "Si74–O78": 2.74}, "stiff_vibrations_per_cm": [1303], "bonded_neighbours_Å": {"Si74": "F100 1.56, F101 1.57, F103 1.57, C105 1.91", "O78": "C105 1.34, Si71 1.65", "C105": "O78 1.34, F106 1.38, F107 1.39, Si74 1.91"}, "bader_charges_e": {"Si74": 3.28, "O78": -1.44, "C105": 1.17, "sum over the atoms from the gas": -0.15}, "gap_eV": {"r²SCAN+rVV10": 6.48, "HSE06-D3(BJ)": 7.6}, "dipole_e_Å": -0.38}]}, "structures": {"about": "Positions in Å of the reacting groups and the atoms that hold them, with the vacuum along +z. The minima and saddles are r²SCAN+rVV10's. The slab is periodic in its plane, so two bonded atoms may be printed a cell apart.", "the path's start": "Si71 10.79 0.41 14.56; Si74 8.73 1.25 16.71; O78 9.52 0.34 15.56; F100 7.45 2.12 16.26; F101 9.05 1.00 18.26; F103 9.74 2.55 16.58; C105 7.44 -0.32 16.83; F106 6.20 -0.17 17.22; F107 7.86 -1.49 17.23", "the saddle": "Si71 10.92 0.37 14.49; Si74 9.21 1.05 17.28; O78 9.84 0.27 15.78; F100 7.84 0.70 17.98; F101 10.32 1.68 18.23; F103 8.77 2.38 16.49; C105 9.99 -0.68 17.08; F106 9.39 -1.82 16.79; F107 11.28 -0.94 17.23", "the path's end": "Si71 10.81 0.37 14.53; Si74 7.84 0.86 17.69; O78 9.52 0.40 15.57; F100 6.57 -0.06 17.61; F101 8.19 1.02 19.21; F103 7.58 2.30 17.12; C105 9.38 0.09 16.87; F106 9.38 -1.28 17.03; F107 10.49 0.52 17.58"}, "run_times": ["r²SCAN+rVV10 relaxation, with the learned potential PET-MAD choosing the steps, 18 runs (100 to 107 atoms): 40 to 396 s each on 16 vCPUs (AMD EPYC, Intel Xeon).", "r²SCAN+rVV10 single point, with a search for lower electronic states, 21 runs (100 to 107 atoms): 43 to 210 s each on 16 vCPUs (AMD EPYC, AMD EPYC 9755, Intel Xeon, Intel Xeon 6975P-C).", "search for the lowest product with the learned potential PET-MAD and D3(BJ), 3 runs (102 to 107 atoms): 484 to 750 s each on 16 vCPUs (AMD EPYC).", "r²SCAN+rVV10 relaxation of a molecule in the DFT code, with the learned potential PET-MAD choosing the steps, 2 runs (2 to 3 atoms): 11 to 23 s each on 8 vCPUs (AMD EPYC).", "r²SCAN+rVV10 single point of a molecule in the DFT code, with a search for lower electronic states, 2 runs (2 to 3 atoms): 17 to 26 s each on 8 vCPUs (AMD EPYC).", "relaxations with the learned potential PET-MAD and D3(BJ) (104 atoms): 745 s on 8 vCPUs (AMD EPYC).", "search for the step's paths with the learned potential PET-MAD and D3(BJ) (107 atoms): 4,524 s on 16 vCPUs (AMD EPYC).", "starts for a second search with the learned potential PET-MAD and D3(BJ) (107 atoms): 410 s on 8 vCPUs (Intel Xeon).", "searches for saddles and their ends with a learned potential, and not DFT (107 atoms): 92 s on one shared H100.", "single points on a second search's paths with the learned potential PET-MAD and D3(BJ) (107 atoms): 55 s on 4 vCPUs (Intel Xeon).", "r²SCAN+rVV10 search for saddles and their ends in the DFT code, with the learned potential PET-MAD choosing the steps (107 atoms): 1,095 s on 16 vCPUs (Intel Xeon 6975P-C).", "first guesses at the step's saddles with the learned potential PET-MAD and D3(BJ) (107 atoms): 426 s on 16 vCPUs (AMD EPYC).", "relaxations with a learned potential, and not DFT (107 atoms): 41 s on one shared H100.", "checks of the proposed structures with the learned potential PET-MAD and D3(BJ) (107 atoms): 32 s on 8 vCPUs (AMD EPYC).", "rev-vdW-DF2 single point, with a search for lower electronic states, 2 runs (104 to 107 atoms): 44 to 48 s each on 16 vCPUs (AMD EPYC).", "RPBE single point, with a search for lower electronic states, 2 runs (104 to 107 atoms): 28 to 40 s each on 16 vCPUs (Intel Xeon).", "HSE06-D3(BJ) single point, with a search for lower electronic states (107 atoms): 251 s on 16 vCPUs (Intel Xeon).", "ωB97M-V single point, with a search for lower electronic states (107 atoms): 503 s on 16 vCPUs (AMD EPYC).", "rev-vdW-DF2 single point of a molecule in the DFT code, with a search for lower electronic states (3 atoms): 15 s on 8 vCPUs (AMD EPYC).", "RPBE single point of a molecule in the DFT code, with a search for lower electronic states (3 atoms): 8 s on 8 vCPUs (AMD EPYC).", "HSE06-D3(BJ) single point of a molecule in the DFT code, with a search for lower electronic states (3 atoms): 16 s on 8 vCPUs (AMD EPYC).", "ωB97M-V single point of a molecule in the DFT code, with a search for lower electronic states (3 atoms): 32 s on 8 vCPUs (AMD EPYC).", "HSE06-D3(BJ) single point, with a search for lower electronic states (104 atoms): 12 s on one H200.", "ωB97M-V single point, with a search for lower electronic states (104 atoms): 27 s on one H200.", "rev-vdW-DF2 single points on 3 structures in the DFT code, with a search for lower electronic states (107 atoms): 115 s on 16 vCPUs (AMD EPYC).", "RPBE single points on 3 structures in the DFT code, with a search for lower electronic states (107 atoms): 81 s on 16 vCPUs (AMD EPYC).", "HSE06-D3(BJ) single points on 3 structures in the DFT code, with a search for lower electronic states (107 atoms): 581 s on 16 vCPUs (AMD EPYC).", "ωB97M-V single points on 3 structures in the DFT code, with a search for lower electronic states (107 atoms): 1,854 s on 16 vCPUs (Intel Xeon).", "r²SCAN+rVV10 force constants by finite differences in the DFT code, 4 runs (104 to 107 atoms): 350 to 638 s each on 16 vCPUs (AMD EPYC, Intel Xeon).", "r²SCAN+rVV10 force constants by finite differences in the DFT code (3 atoms): 42 s on 8 vCPUs (AMD EPYC).", "single points of a molecule or a capped cluster in HSE06-D3(BJ), ωB97M-V, r²SCAN+rVV10, in a triple-zeta basis, in the DFT code, 6 runs (3 to 12 atoms): 3 to 25 s each on 8 vCPUs (AMD EPYC, AMD EPYC 9755, Intel Xeon).", "CCSD(T) of a molecule or a capped cluster in a triple-zeta basis, with MP2 in a quadruple-zeta one, in the DFT code, 5 runs (9 to 12 atoms): 34 to 46 s each on 16 vCPUs (AMD EPYC, AMD EPYC 9755, Intel Xeon).", "CCSD(T) of a molecule or a capped cluster in a triple-zeta basis, with MP2 in a quadruple-zeta one, in the DFT code (3 atoms): 6 s on 8 vCPUs (AMD EPYC)."]}